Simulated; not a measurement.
{"formula": "TlCo2Se2", "space_group": "I4/mmm", "property": "relaxed structure and formation energy", "method": {"name": "r²SCAN", "program": "our DFT code", "known_error": "On compounds other than oxides and halides in our tests, it missed measured formation enthalpies by 0.06 eV per atom and volumes by 1.6% on average. Its competing phases and elements may have used one too. Put on one zero, their energies agreed within 0.13 meV per atom in nine of ten, but about one magnetic run in fifty ended in another state."}, "notes": ["A learned potential took the relaxation's first steps, and DFT finished it. No distortion of lower symmetry was looked for, except any that an order of spins or orbitals brings, so the crystal may be unstable against one.", "The values with spin–orbit coupling rest on a further run, with no atom moved and the spins started along c. All the others leave it out. In our tests on six compounds, our DFT code and VASP differed by 0.01 eV per atom on average in the coupling's effect on the formation energy.", "The hull is built from a list of measured and predicted phases of these elements, in the same method. Most of those were relaxed by a learned potential and then loosely by DFT, which in a few left the potential's cell as it was.", "In our tests the cohesive energies of 22 transition metals missed by 0.4 eV per atom on average, and a compound carries its elements' errors in proportion.", "Without spin–orbit coupling, which lowers free atoms of Tl, Pb, Bi and Po, the cohesive energy is too high.", "Our list of phases has no other structure of this formula, so none was compared.", "Its gap is called direct or indirect in the zone of the magnetic cell, which is 4 times as large as the crystal's primitive cell and folds its bands.", "r²SCAN's large moments can open a gap in a chalcogenide or pnictide of Fe, Co or Ni that is really a metal, as FeSe is, though a real gap may also be over twice as wide.", "r²SCAN can choose the wrong magnetic order, or give one to a crystal that really has none.", "r²SCAN puts the magnetic metals Cr, Fe and Co too low in energy beside many of their compounds, so this crystal's energy above the hull may be too high."], "caution": "Some of these results are doubtful; see the notes after them.", "values": {"formation_energy_eV_per_atom": -0.271, "energy_above_hull_meV_per_atom": 46, "cohesive_energy_eV_per_atom": 3.59, "band_gap_eV": 0.11, "gap_is_direct": false, "least_direct_gap_eV": 0.18, "density_g_per_cm3": 7.61, "volume_Å3_per_atom": 20.97, "magnetic_order": "antiferromagnetic", "kind_of_order_is_decided_in_this_method": true, "net_moment_μB_per_formula_unit": 0.0, "formation_energy_with_spin_orbit_eV_per_atom": -0.243, "band_gap_with_spin_orbit_eV": 0.0, "dimensions_of_bonding": 3, "is_polar": false, "nearest_neighbours_Å": {"Co–Se": 2.43, "Tl–Se": 3.43}, "neighbours": {"Tl": "8 Se at 3.43 Å and 4 Tl at 3.78 Å [TlSe₈ cube]", "Co": "4 Se at 2.43 Å and 4 Co at 2.67 Å [CoSe₄ tetrahedron, angles 102 to 113°]", "Se": "4 Co at 2.43 Å and 4 Tl at 3.43 Å"}, "lowest_mixture_of_other_formulas": [{"formula": "CoSe", "space_group": "F-43m", "share_of_atoms": 0.6, "formation_energy_eV_per_atom": -0.304, "structure_is_by_analogy": true}, {"formula": "Tl2Se", "space_group": "P3", "share_of_atoms": 0.3, "formation_energy_eV_per_atom": -0.45, "structure_is_by_analogy": true}, {"formula": "Co", "share_of_atoms": 0.1}], "energy_above_that_mixture_meV_per_atom": 46}, "measured": ["Measured at an unlisted temperature: a = 3.831 Å and c = 13.440 Å (Berger et al., Journal of Alloys and Compounds 343, 186, 2002; COD 1531163). The relaxed volume is 6.3% larger. In the measured cell, the relaxed fractional coordinates put every atom within 0.01 Å of its measured place.", "The measured magnetic order is antiferromagnetic, in an incommensurate helix (quoted by Liu et al., arXiv:1811.00243, 2018).", "A real order can be non-collinear, or repeat over a longer distance than any of the few arrangements that are calculated.", "Measured: volume 19.73 Å³/atom (diffraction)."], "structure": {"cell": {"a": 3.776, "c": 14.705}, "sites": [["Tl", "2a", 0, 0, 0], ["Co", "4d", 0, 0.5, 0.25], ["Se", "4e", 0, 0, 0.3539]], "relaxed_in": "r²SCAN", "before_relaxation": {"source": "a measured one from the Crystallography Open Database", "space_group": "I4/mmm", "cell": {"a": 3.831, "c": 13.44}, "sites": [["Tl", "2a", 0, 0, 0], ["Co", "4d", 0, 0.5, 0.25], ["Se", "4e", 0, 0, 0.3537]]}}, "notes_on_the_results": {"notes": ["Its volume ends 6% larger and its cell's c ends 9% longer than in the measured structure from which it began, which is beyond the usual error.", "Through its 8 Se, Tl shares faces with 4 Tl, edges with 4 Tl and 8 Co, and corners with 16 Co. Through its 4 Se, Co shares edges with 4 Tl and 4 Co, and corners with 8 Tl and 4 Co (Co–Se–Co 102°).", "The formation energy is relative to hcp Tl, ferromagnetic fcc Co (lower in r²SCAN than its usual form) and trigonal Se.", "In its magnetic order, a distortion shifts atoms by up to 0.08 Å, which is averaged out in the structure that is given.", "With spin–orbit coupling it has no gap, as the valence and conduction bands touch."]}, "run_times": {"relaxation_and_ground_state": ["Our DFT code, r²SCAN single point, 12 runs: from 10 s (5 atoms, 100 k-points, spin-polarised) to 26 s (10 atoms, 256 k-points, spin-polarised, light settings) on 4 vCPUs (AMD EPYC), summing to 3.1 min.", "Our DFT code, r²SCAN single point, 4 runs (spin-polarised, light settings): from 12 s to 25 s (both of those: 20 atoms, 128 k-points) on 16 vCPUs (AMD EPYC), summing to 72 s.", "Our DFT code, r²SCAN relaxation, 3 runs (5 atoms, 400 k-points): from 13 s (spin-polarised, 2 steps) to 26 s (spin-polarised, 7 steps) on 4 vCPUs (AMD EPYC), summing to 57 s.", "Our DFT code, r²SCAN relaxation, 7 runs (spin-polarised): from 11 s (5 atoms, 1,125 k-points, 4 steps) to 50 s (20 atoms, 96 k-points, 8 steps) on 16 vCPUs (AMD EPYC), summing to 2.8 min.", "Our DFT code, r²SCAN single point, 2 runs (10 atoms, 256 k-points, spin-polarised, light settings): 60 to 81 s each on 16 vCPUs (AMD EPYC).", "Our DFT code, r²SCAN single point with band energies, 4 runs (20 atoms, spin-polarised): from 16 s (45 k-points, bands at 10 k-points) to 55 s (288 k-points, bands at 83 k-points) on 16 vCPUs (AMD EPYC), summing to 2.8 min.", "Our DFT code, r²SCAN+SOC single point with band energies (20 atoms, 45 k-points, bands at 10 k-points): 5.5 min on 16 vCPUs (AMD EPYC).", "Together these used 4.2 vCPU-hours."]}}